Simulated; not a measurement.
{"formula": "NaCeP2Se6", "space_group": "P2_1/c", "property": "an insulator's band gap by Slater's half-occupation idea, a semilocal stand-in for GW", "method": {"name": "the DFT-1/2 method, starting from the crystal as relaxed in r²SCAN+rVV10", "program": "VASP 6.6.1; Quantum ESPRESSO 7.5 for the free atoms' tabulated potentials", "run_in": "PBEsol-1/2", "in_general": "Ferreira, Marques and Teles's method (2008) adds to PBEsol the change in an atom's potential on losing half an electron, cut off to give the widest gap. It is self-consistent, without spin–orbit coupling. Against Tran and Blaha's measured gaps (2017), ours average 0.3 eV too wide for 32 semiconductors (at worst 1.0), and too narrow for five wide-gap oxides (0.5), seven wide-gap halides (1.0), and copper(I) oxide and halides (0.9). Quantum ESPRESSO's atomic code gives that change in the potential, and VASP the levels. Our own scripts trim the change, add it to the PAW data, choose the shells and radii, and find the band edges.", "caveats": ["In our one comparison with measurement for a top that lies on f orbitals, the gap came out about 0.9 eV too narrow.", "The method is poor for magnets. In our tests the gaps of Fe₂O₃, MnO and NiO lay 0.6, 1.6 and 3.3 eV under the measured ones, Cr₂O₃'s wasn't widened, and CoO's and EuO's stayed closed. Both spins have the same correction here, but Doumont, Tran and Blaha (2019) did little better on the first five with one that depends on the spin. It can also err the other way: ferromagnetic GdN got a least direct gap of 1.9 eV, for a measured optical gap of 0.9 (Trodahl et al., 2007).", "Its base functional and its rule for d shells were kept here partly because the alternatives overshot measured gaps further, and this crystal may have been among those compared."]}, "notes": ["The method is poor for magnets. In our tests the gaps of Fe₂O₃, MnO and NiO lay 0.6, 1.6 and 3.3 eV under the measured ones, Cr₂O₃'s wasn't widened, and CoO's and EuO's stayed closed. Both spins have the same correction here, but Doumont, Tran and Blaha (2019) did little better on the first five with one that depends on the spin. It can also err the other way: ferromagnetic GdN got a least direct gap of 1.9 eV, for a measured optical gap of 0.9 (Trodahl et al., 2007)."], "caution": "Some of these results are doubtful; see the notes after them.", "structure": {"cell": {"a": 12.112, "b": 7.681, "c": 11.686, "beta": 111.77}, "sites": [["Na", "4e", 0.1426, 0.1097, 0.3767], ["Ce", "4e", 0.3422, 0.6075, 0.5877], ["P", "4e", 0.1918, 0.6125, 0.2465], ["P", "4e", 0.3187, 0.0996, 0.7479], ["Se", "4e", 0.0833, 0.5015, 0.3392], ["Se", "4e", 0.1123, 0.7, 0.0557], ["Se", "4e", 0.2042, 0.2065, 0.1257], ["Se", "4e", 0.3079, 0.6785, 0.8525], ["Se", "4e", 0.4054, 0.1957, 0.9374], ["Se", "4e", 0.4488, 0.5261, 0.183]], "relaxed_in": "r²SCAN+rVV10", "starting_structure": "a measured one from the Crystallography Open Database"}, "values": {"band_gap_in_PBEsol-1/2_in_eV": 0.14, "excess_of_the_least_direct_gap_over_the_band_gap_in_PBEsol-1/2_in_eV": 0}, "notes_on_the_results": {"notes": ["Band gap in PBEsol-1/2, by VASP, on the structure and in the magnetic order that r²SCAN+rVV10 gave: 0.14 eV, direct, at a point near k = (0.28, 0.03, −0.2). Both edges belong to the majority spin. It began from free atoms with the ground state's moments, so a shell that has a choice of orbitals may have filled others than the ground state's. Here k is in the reciprocal axes of the conventional cell.", "In plain PBEsol, the valence top's projection on the atoms' orbitals is 98% Ce f. Half an electron was taken from Ce 4f.", "The radius was scanned on a coarser k-mesh, where plain PBEsol gives a gap of 0.12 eV. With Ce 4f's potential cut off at 0.47, 0.55 and 0.64 Å, the gap is 0.15, 0.15 and 0.14 eV, so 0.55 Å was taken.", "With the correction, the projection is 99% Ce f at the valence top, and 98% Ce f at the conduction bottom. Both edges have much Ce f in them. The correction lowers all of a shell's orbitals alike, so the method is unreliable for such a gap. In our one comparison with measurement for a top that lies on f orbitals, the gap came out about 0.9 eV too narrow.", "Band gap in r²SCAN+rVV10 itself, by our DFT code in the ground state: 0.98 eV, direct, at the zone-boundary point k = (0.5, 0, 0).", "Moments within atomic spheres in PBEsol-1/2: Ce 1.05 μB (r²SCAN+rVV10 has 1.00)."], "on_the_method": {"caveats": ["Band gap in PBEsol-1/2, by VASP, on the structure and in the magnetic order that r²SCAN+rVV10 gave: 0.14 eV, direct, at a point near k = (0.28, 0.03, −0.2). Both edges belong to the majority spin. It began from free atoms with the ground state's moments, so a shell that has a choice of orbitals may have filled others than the ground state's.", "With the correction, the projection is 99% Ce f at the valence top, and 98% Ce f at the conduction bottom. Both edges have much Ce f in them. The correction lowers all of a shell's orbitals alike, so the method is unreliable for such a gap."]}}, "run_times": {"this_calculation": ["VASP, PBEsol-1/2 ground state and band-edge search, with the coarser runs that choose the correction (40 atoms, 24 k-points, spin-polarised): 4.1 h on 60 vCPUs (Intel Xeon)."]}}